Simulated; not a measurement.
{"formula": "La2IrGa10", "space_group": "I4/mmm", "property": "surface energy and work function", "of": {"face": "(1 0 1)", "termination": "Ga, with Ga at 0.24 Å, Ga at 0.64 Å, Ga at 0.86 Å and La at 1.33 Å beneath it as cut"}, "method": {"name": "r²SCAN on a slab", "program": "dft", "known_error": "In our r²SCAN tests, work functions were 0.2 eV too low on average and up to 0.7 (37 faces of 16 crystals), and five elements' mean surface energies within 21% of measurement; compounds' are untested."}, "notes": ["The surface stress is rough: in our test on one face of a metal, it went from 0.8 to 1.9 N/m with the mesh and the thickness.", "The cut breaks 20.4 La–Ga (3.24 to 3.60 Å), 18.7 Ga–Ga (2.59 to 3.09 Å) and 3.4 Ir–Ga (2.55 Å) bonds per nm², for the two new faces together.", "The slab is bare and stoichiometric. A learned potential (PET-OMat) chose its cut and starting positions, from which r²SCAN relaxed it. A reconstruction may have been missed, and no other thickness was tried.", "The values leave out spin–orbit coupling."], "values": {"surface_energy_J_per_m2": 1.01, "work_function_eV": 4.16, "tensile_surface_stress_averaged_over_directions_N_per_m": 2.2, "outer_atoms_move_out_from_slab_middle_A": {"Ga": -0.14}}, "structure": {"cell": {"a": 4.366, "c": 26.579}, "sites": [["La", "4e", 0, 0, 0.1423], ["Ir", "2a", 0, 0, 0], ["Ga", "4d", 0, 0.5, 0.25], ["Ga", "4e", 0, 0, 0.3026], ["Ga", "4e", 0, 0, 0.3943], ["Ga", "8g", 0, 0.5, 0.0496]], "relaxed_in": "r²SCAN", "starting_structure": "a guess, made by putting other elements into another crystal's structure, and relaxing or resizing it with learned potentials", "slab": {"atoms": 39, "thickness_A": 12.9, "surface_cell": {"a": 4.37, "b": 13.64, "gamma": 99.2}}}, "ground_state": {"method": "r²SCAN", "program": "dft", "energy_above_hull_meV_per_atom": 0, "magnetic_order": "none"}, "run_times": {"this_property": ["The learned potential PET-OMat, first guess at the structure, which DFT may not use (13 atoms): 12 s on 4 vCPUs (AMD EPYC).", "The learned potential PET-OMat, screening and relaxations of candidate slabs, 4 runs: from 63 s (at most 112 atoms, 1 face) to 7.0 min (at most 112 atoms, 12 faces) on 16 vCPUs (AMD EPYC), summing to 12 min.", "r²SCAN relaxation in a fixed cell, 4 runs (cell with vacuum): from 38 s (26 atoms, 45 k-points, 6 steps) to 2.5 min (65 atoms, 18 k-points, 6 steps) on 16 vCPUs (Intel Xeon), summing to 7.2 min.", "r²SCAN single point, 7 runs: from 48 s (39 atoms, 52 k-points, cell with vacuum) to 3.8 min (65 atoms, 36 k-points, cell with vacuum) on 16 vCPUs, summing to 10 min.", "Together these used 7.8 vCPU-hours.", "These runs were for 4 cuts of its faces together."]}}